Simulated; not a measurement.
{"formula": "Rb2Na3InO4", "space_group": "Pnnm", "property": "band gap", "method": {"name": "HSE06, without phonons or spin–orbit coupling, but for the values that name the coupling", "program": "dft", "known_error": "In our tests on 31 oxides and halides of Zn, Cd, Ga, In, Ge, Sn or Sb, HSE06's gap was nearly always narrower than the measured one, by 0.55 eV on average."}, "values": {"band_gap_eV": 3.49, "gap_type": "direct", "valence_top_at": "Γ", "conduction_bottom_at": "Γ", "least_direct_gap_eV": 3.49, "band_gap_with_spin_orbit_eV": 3.49}, "structure": {"cell": {"a": 9.608, "b": 9.785, "c": 7.424}, "sites": [["Rb", "4e", 0, 0, 0.2451], ["Rb", "4g", 0.2668, 0.2575, 0], ["Na", "4g", 0.2642, 0.9175, 0], ["Na", "8h", 0.0183, 0.3532, 0.2493], ["In", "4g", 0.2229, 0.6273, 0], ["O", "4g", 0.0629, 0.7741, 0], ["O", "4g", 0.4169, 0.7248, 0], ["O", "8h", 0.1925, 0.5175, 0.2351]], "relaxed_in": "r²SCAN", "starting_structure": "a calculated one from the Materials Project"}, "ground_state": {"method": "r²SCAN", "program": "dft", "energy_above_hull_meV_per_atom": 0, "band_gap_eV": 2.59, "magnetic_order": "none"}, "notes_on_the_results": {"notes": ["Spin–orbit coupling doesn't change the gap in r²SCAN on this structure, and so is taken not to change HSE06's."]}, "run_times": {"this_property": ["HSE06 single point with band energies (40 atoms, 3×3×3 k-mesh, bands at 7 k-points): 49 s on 32 vCPUs (AMD EPYC).", "r²SCAN+SOC single point with band energies (40 atoms, 3×3×3 k-mesh, with a search for the band edges over many further k-points): 65 s on 16 vCPUs (Intel Xeon).", "Together these used 43 vCPU-minutes.", "Of these, the runs added for a study of the band edges with spin–orbit coupling (methods run: r²SCAN+SOC) used 17 vCPU-minutes.", "A calculation may also rest on runs that weren't added for it."]}}